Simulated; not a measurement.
{"formula": "ScNbO4", "space_group": "Pnc2", "property": "Raman spectrum", "method": {"name": "harmonic modes at Γ, from force constants, Born charges and Raman tensors by perturbation theory in r²SCAN, with Placzek's formula for a powder's areas at 532 nm and 300 K, off resonance", "program": "The DFT code, with our own scripts for the modes, their symmetries and their areas", "known_error": "In our tests on 40 insulators, half of 110 measured Raman lines were met within 1.4%, and nine in ten within 7%; the line of largest area was the one that is measured strongest in 8 of 10 crystals (whose spectra we took from memory), and no efficiency was set against a measured one."}, "notes": ["Strongest means of largest area. Widths aren't calculated, and a narrow line may stand taller.", "Only a few kinds of bond are examined in naming a mode's motion, so it may also stretch others.", "Polar modes are given at their transverse frequencies, with only the Raman area that is scattered within about 15 cm⁻¹ of those. Their longitudinal and oblique waves scatter at other frequencies, and are left out of the lines, the total and the shares.", "Stability away from Γ wasn't calculated.", "The remaining notes are on the crystal's structure and ground state.", "In a wide-gap oxide of Ti, V, Nb, Ta, Mo or W, the gap in r²SCAN is typically 0 to 15% below the measured edge of absorption, by our tests."], "caution": "Some of these results are doubtful; see the notes after them.", "values": {"lines_allowed_by_symmetry": 33, "strongest_line_cm-1": 429, "strongest_line_percent_of_area": 16, "strongest_line_efficiency_1e-9_per_cm_per_sr": 250, "total_efficiency_1e-9_per_cm_per_sr": 1600, "lines": [{"frequency_cm-1": 154, "symmetry": "B1", "area_percent_of_strongest": 3, "kinetic_energy_and_motion": "Nb 42%, Sc 32%, O 26%"}, {"frequency_cm-1": 159, "symmetry": "A1", "area_percent_of_strongest": 25, "kinetic_energy_and_motion": "Sc 44%, Nb 31%, O 25%"}, {"frequency_cm-1": 170, "symmetry": "B2", "area_percent_of_strongest": 18, "kinetic_energy_and_motion": "Nb 42%, O 39%, Sc 19%"}, {"frequency_cm-1": 180, "symmetry": "B1", "area_percent_of_strongest": 5, "kinetic_energy_and_motion": "O 80%"}, {"frequency_cm-1": 216, "symmetry": "B1", "area_percent_of_strongest": "<1", "kinetic_energy_and_motion": "O 73%, Sc 23%"}, {"frequency_cm-1": 219, "symmetry": "B2", "area_percent_of_strongest": "<1", "kinetic_energy_and_motion": "O 49%, Nb 38%"}, {"frequency_cm-1": 228, "symmetry": "A2", "area_percent_of_strongest": 4, "kinetic_energy_and_motion": "Nb 73%, O 19%"}, {"frequency_cm-1": 233, "symmetry": "B2", "area_percent_of_strongest": 5, "kinetic_energy_and_motion": "Sc 59%, Nb 29%"}, {"frequency_cm-1": 269, "symmetry": "A1", "area_percent_of_strongest": 11, "kinetic_energy_and_motion": "O 75%, Sc 24%"}, {"frequency_cm-1": 269, "symmetry": "B1", "area_percent_of_strongest": 9, "kinetic_energy_and_motion": "O 60%, Nb 20%, Sc 20%; stretches Nb–O"}, {"frequency_cm-1": 270, "symmetry": "B2", "area_percent_of_strongest": 36, "kinetic_energy_and_motion": "Sc 67%, O 17%, Nb 16%"}, {"frequency_cm-1": 293, "symmetry": "A2", "area_percent_of_strongest": 17, "kinetic_energy_and_motion": "Sc 75%, O 18%"}, {"frequency_cm-1": 298, "symmetry": "A1", "area_percent_of_strongest": 45, "kinetic_energy_and_motion": "O 82%, Nb 15%"}, {"frequency_cm-1": 310, "symmetry": "B2", "area_percent_of_strongest": 4, "kinetic_energy_and_motion": "O 87%"}, {"frequency_cm-1": 321, "symmetry": "A2", "area_percent_of_strongest": "<1", "kinetic_energy_and_motion": "O 89%"}, {"frequency_cm-1": 360, "symmetry": "B1", "area_percent_of_strongest": 4, "kinetic_energy_and_motion": "Sc 57%, O 28%"}, {"frequency_cm-1": 378, "symmetry": "A2", "area_percent_of_strongest": 17, "kinetic_energy_and_motion": "O 96%"}, {"frequency_cm-1": 399, "symmetry": "B1", "area_percent_of_strongest": 22, "kinetic_energy_and_motion": "O 94%"}, {"frequency_cm-1": 411, "symmetry": "A1", "area_percent_of_strongest": 22, "kinetic_energy_and_motion": "O 91%"}, {"frequency_cm-1": 415, "symmetry": "B2", "area_percent_of_strongest": 11, "kinetic_energy_and_motion": "O 88%"}, {"frequency_cm-1": 429, "symmetry": "A1", "area_percent_of_strongest": 100, "kinetic_energy_and_motion": "O 99%; stretches Nb–O"}, {"frequency_cm-1": 438, "symmetry": "B1", "area_percent_of_strongest": 27, "kinetic_energy_and_motion": "O 56%, Sc 27%, Nb 18%"}, {"frequency_cm-1": 464, "symmetry": "A2", "area_percent_of_strongest": 20, "kinetic_energy_and_motion": "O 95%"}, {"frequency_cm-1": 468, "symmetry": "B2", "area_percent_of_strongest": 36, "kinetic_energy_and_motion": "O 94%"}, {"frequency_cm-1": 499, "symmetry": "B2", "area_percent_of_strongest": 23, "kinetic_energy_and_motion": "O 88%; stretches Nb–O"}, {"frequency_cm-1": 523, "symmetry": "B1", "area_percent_of_strongest": 12, "kinetic_energy_and_motion": "O 70%, Nb 23%; stretches Nb–O"}, {"frequency_cm-1": 566, "symmetry": "A2", "area_percent_of_strongest": 7, "kinetic_energy_and_motion": "O 96%"}, {"frequency_cm-1": 594, "symmetry": "A1", "area_percent_of_strongest": 17, "kinetic_energy_and_motion": "O 96%; stretches Nb–O"}, {"frequency_cm-1": 605, "symmetry": "B2", "area_percent_of_strongest": 5, "kinetic_energy_and_motion": "O 96%; stretches Nb–O"}, {"frequency_cm-1": 622, "symmetry": "A2", "area_percent_of_strongest": 5, "kinetic_energy_and_motion": "O 90%; stretches Nb–O"}, {"frequency_cm-1": 682, "symmetry": "B1", "area_percent_of_strongest": 8, "kinetic_energy_and_motion": "O 82%, Nb 17%; stretches Nb–O"}, {"frequency_cm-1": 735, "symmetry": "A1", "area_percent_of_strongest": 97, "kinetic_energy_and_motion": "O 100%; stretches Nb–O"}, {"frequency_cm-1": 844, "symmetry": "A2", "area_percent_of_strongest": 5, "kinetic_energy_and_motion": "O 97%; stretches Nb–O"}], "optical_modes_by_where_symmetry_allows_them": {"Raman": "8A2", "Raman and infrared": "7A1 + 9B1 + 9B2"}, "mean_electronic_permittivity": 5.0}, "structure": {"cell": {"a": 5.104, "b": 4.813, "c": 5.705}, "sites": [["Sc", "2a", 0, 0, 0], ["Nb", "2b", 0.5, 0, 0.3667], ["O", "4c", 0.189, 0.2115, 0.2853], ["O", "4c", 0.337, 0.7397, 0.5658]], "relaxed_in": "r²SCAN", "starting_structure": "a calculated one from the Alexandria database"}, "ground_state": {"method": "r²SCAN", "program": "dft", "energy_above_hull_meV_per_atom": 14, "magnetic_order": "none"}, "notes_on_the_results": {"notes": ["The line at 735 cm⁻¹ is 97% as strong as the strongest, so a small error could make them change places.", "In the vibration at 429 cm⁻¹, with the largest move of an atom taken as 0.1 Å, the first-order changes of length include −0.02 to +0.09 Å for Nb–O (1.88 to 2.23 Å long, and changing most at 2.23) and −0.06 to 0.00 Å for Sc–O (2.09 to 2.15 Å long, and changing most at 2.11).", "For the three strongest lines, the sites with at least 15% of the kinetic energy are: O2 (74%) and O1 (26%) in the A1 line at 429 cm⁻¹; O1 (56%) and O2 (44%) in the A1 line at 735 cm⁻¹; O2 (74%) and Nb (15%) in the A1 line at 298 cm⁻¹. An element's sites are numbered in the structure's order.", "The remaining notes are on the crystal's structure and ground state.", "The crystal lies 14 meV per atom above another structure of this formula, one from the Materials Project in space group P2/c."]}, "run_times": {"this_property": ["r²SCAN DFPT Γ-point phonons, permittivity and Born charges with their ground state (12 atoms, 72 k-points, further k-points of its own for the field's response): 21 s on 16 vCPUs (AMD EPYC).", "r²SCAN DFPT Raman tensors and χ⁽²⁾ with their ground state (12 atoms, 36 k-points, 4×4×4 k-mesh for the density and further k-points of its own for the field's response): 32 s on 16 vCPUs (AMD EPYC).", "Together these used 14 vCPU-minutes."]}}